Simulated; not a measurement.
{"formula": "AgTe", "space_group": "C2/m", "property": "band gap", "method": {"name": "HSE06, without phonons or spin–orbit coupling, but for the values that name the coupling", "program": "dft", "known_error": "In our tests HSE06 closed several narrow gaps, of up to 0.3 eV, and an optical one of 0.75 eV. A zero can also be false where the real crystal has a lower symmetry."}, "notes": ["The calculation keeps the crystal's symmetry, so it could miss a gap that needs orbitals or charges to order, or atoms to pair."], "values": {"band_gap_eV": 0.0, "band_gap_with_spin_orbit_eV": 0.0}, "measured": ["Measured on AgTe (orthorhombic, Pnma): band gap 0.73 eV."], "structure": {"cell": {"a": 12.631, "b": 4.036, "c": 4.132, "beta": 105.54}, "sites": [["Ag", "4i", 0.1667, 0, 0.0213], ["Te", "4i", 0.3862, 0, 0.5154]], "relaxed_in": "r²SCAN+rVV10", "starting_structure": "a calculated one from the Alexandria database"}, "ground_state": {"method": "r²SCAN+rVV10", "program": "dft", "energy_above_hull_meV_per_atom": 107, "band_gap_eV": 0.0, "band_gap_with_spin_orbit_eV": 0.0, "magnetic_order": "none"}, "notes_on_the_results": {"notes": ["When HSE06 is made self-consistent with spin–orbit coupling, there is still no gap.", "The remaining notes are on the crystal's structure and ground state.", "Another structure of this formula, a measured one (COD 9003495) in space group Pnma, lies 98 meV per atom below the crystal."]}, "run_times": {"this_property": ["HSE06 single point with band energies (4 atoms, 147 k-points, bands at 8 k-points): 8 s on 16 vCPUs (AMD EPYC).", "HSE06 single point (4 atoms, 147 k-points): 6 s on 16 vCPUs (AMD EPYC).", "r²SCAN+SOC single point with band energies (4 atoms, 256 k-points, with a search for the band edges over many further k-points): 15 s on 16 vCPUs (Intel Xeon).", "HSE06+SOC single point with band energies (4 atoms, 147 k-points, bands at 4 k-points): 2.0 min on 16 vCPUs (Intel Xeon).", "r²SCAN single point (4 atoms, 96 k-points): 7 s on 4 vCPUs (Intel Xeon).", "r²SCAN single point (4 atoms, 2,304 k-points): 16 s on 16 vCPUs (Intel Xeon).", "r²SCAN single point with band energies (4 atoms, 450 k-points, bands at 554 k-points): 5 s on 16 vCPUs (AMD EPYC).", "Together these used 46 vCPU-minutes."]}}